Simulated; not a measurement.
{"formula": "LiInCr4S8", "space_group": "F-43m", "property": "magnetic ground state among collinear orders", "method": {"name": "r²SCAN", "program": "dft", "known_error": "On insulators without a U in our tests, it told rightly whether a magnet has a net moment or is an antiferromagnet in 124 of 135, missed measured ordered moments by 0.4 μB on average, and gave an order to 9 of 22 that really have none. Its competing phases and elements may have used any of our builds. Put on one zero, their energies agreed within 0.13 meV per atom in nine of ten, but about one magnetic run in fifty ended in another state."}, "notes": ["The moments are spins alone, and a site's is that within a sphere whose radius is about 0.4 of its atom's shortest bond.", "A label such as S1 counts that element's sites, in the structure's order."], "caution": "Some of these results are doubtful; see the notes after them.", "structure": {"cell": {"a": 10.188}, "sites": [["Li", "4a", 0, 0, 0], ["In", "4c", 0.25, 0.25, 0.25], ["Cr", "16e", 0.6295, 0.6295, 0.6295], ["S", "16e", 0.3892, 0.3892, 0.3892], ["S", "16e", 0.863, 0.863, 0.863]], "relaxed_in": "r²SCAN", "starting_structure": "a calculated one from the Materials Project"}, "values": {"magnetic_order": "ferromagnetic", "kind_of_order_is_decided_in_this_method": true, "net_moment_μB_per_formula_unit": 12.0, "magnetisation_T": 0.53, "site_moments_μB": {"Cr": 2.78, "S1": -0.05, "S2": -0.08}, "list_of_orders": [{"order": "parallel spins", "energy_meV_per_magnetic_atom": 0}, {"order": "spins opposed in none of the Cr–Cr pairs at 3.47 Å, half at 3.73 Å and half at 6.24 Å", "energy_meV_per_magnetic_atom": 5.8}, {"order": "spins opposed in none of the Cr–Cr pairs at 3.47 Å, 2/3 at 3.73 Å and 2/3 at 6.24 Å", "energy_meV_per_magnetic_atom": 8.4}, {"order": "spins opposed in 2/3 of the Cr–Cr pairs at 3.47 Å, none at 3.73 Å and 2/3 at 6.24 Å", "energy_meV_per_magnetic_atom": 16.8}]}, "ground_state": {"method": "r²SCAN", "program": "dft", "energy_above_hull_meV_per_atom": 0}, "notes_on_the_results": {"notes": ["By their coarse meshes of k-points, the list's energies can be several meV off.", "This is the lowest state found from seven collinear starts. The list's distances and energies, per Cr, are from rougher runs with fewer k-points, on the structure relaxed from parallel spins. With the full k-points, and relaxed only where that promised a gain, the best other state lies 5.9 meV per Cr higher. The gap depends on the magnetic order: on the k-points of the final runs in r²SCAN, an order with opposed spins at +5.9 meV per Cr has a gap about 0.7 eV wider than the given order's. The list leaves out further states, from +33 up.", "Without a U, the gap in r²SCAN of a compound with moments on an open d shell can be several times too narrow."]}}